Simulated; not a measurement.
{"formula": "Ca4P6O19", "space_group": "P-1", "property": "elastic stiffness", "method": {"name": "r²SCAN, from the stresses under strains of about 1% with the atoms relaxed, at 0 K", "program": "dft", "known_error": "In our tests of r²SCAN on semiconductors and insulators without moments, the bulk modulus was typically 6% from the measured one (167 crystals), and the shear modulus 4%, mostly too high (57)."}, "notes": ["The constants are the independent ones, in Voigt's notation, with x along a and y in the plane of a and b.", "The first three moduli are a polycrystal's, as Hill's means of Reuss's and Voigt's bounds, and they give the sound speeds and the Debye temperature. The hydrostatic bulk modulus is a single crystal's, in the limit of zero pressure. The minimum conductivity is Cahill's estimate of what vibrations alone would carry in the same solid fully disordered, at high temperature, and isn't the crystal's.", "An elastically stable crystal can still have unstable vibrations.", "The remaining notes are on the crystal's structure and ground state.", "The gap in r²SCAN is typically 20 to 30% too narrow, by our tests."], "structure": {"cell": {"a": 6.872, "b": 9.173, "c": 12.82, "alpha": 109.59, "beta": 99.91, "gamma": 91.63}, "sites": [["Ca", "2i", 0.0264, 0.1837, 0.1478], ["Ca", "2i", 0.0986, 0.6484, 0.3338], ["Ca", "2i", 0.1878, 0.0094, 0.6348], ["Ca", "2i", 0.3537, 0.8716, 0.1223], ["P", "2i", 0.125, 0.1875, 0.88], ["P", "2i", 0.2049, 0.6307, 0.6212], ["P", "2i", 0.2728, 0.0526, 0.3754], ["P", "2i", 0.2857, 0.4621, 0.0923], ["P", "2i", 0.3733, 0.3314, 0.5833], ["P", "2i", 0.465, 0.759, 0.8496], ["O", "2i", 0.0023, 0.1172, 0.9436], ["O", "2i", 0.0061, 0.7753, 0.2126], ["O", "2i", 0.0496, 0.5941, 0.6795], ["O", "2i", 0.1113, 0.0958, 0.2973], ["O", "2i", 0.1286, 0.4324, 0.1523], ["O", "2i", 0.1601, 0.7245, 0.5462], ["O", "2i", 0.1792, 0.9681, 0.4417], ["O", "2i", 0.2197, 0.2677, 0.6307], ["O", "2i", 0.2404, 0.35, 0.9652], ["O", "2i", 0.2891, 0.0892, 0.8369], ["O", "2i", 0.2887, 0.477, 0.5504], ["O", "2i", 0.3066, 0.8138, 0.9163], ["O", "2i", 0.3355, 0.6204, 0.0943], ["O", "2i", 0.3502, 0.1336, 0.1202], ["O", "2i", 0.3892, 0.2156, 0.4635], ["O", "2i", 0.3902, 0.7255, 0.7181], ["O", "2i", 0.4241, 0.6185, 0.3492], ["O", "2i", 0.4378, 0.9725, 0.3201], ["O", "2i", 0.4901, 0.4047, 0.1422]], "relaxed_in": "r²SCAN", "starting_structure": "a calculated one from the Materials Project"}, "values": {"bulk_modulus_GPa": 68.6, "shear_modulus_GPa": 32.0, "young_modulus_GPa": 83.2, "poisson_ratio": 0.3, "elastically_stable": true, "elastic_constants_GPa": {"C11": 130, "C12": 38.7, "C13": 35.4, "C22": 133, "C23": 39.5, "C33": 128, "C44": 26.8, "C55": 36.7, "C66": 18.3, "C14": -1.6, "C15": -5.8, "C16": -3.2, "C24": -5.3, "C25": 0.3, "C26": -2.6, "C34": 1.6, "C35": 3.6, "C36": 7.2, "C45": 2.8, "C46": -3.6, "C56": 0.0}, "density_g_per_cm3": 2.89, "hydrostatic_bulk_modulus_GPa": 68.5, "bulk_modulus_bounds_GPa": [68.5, 68.6], "shear_modulus_bounds_GPa": [29.3, 34.8], "universal_anisotropy_index": 0.96, "bulk_over_shear_modulus": 2.14, "young_moduli_along_x_y_z_GPa": [112, 112, 106], "linear_compressibilities_along_x_y_z_per_TPa": [4.93, 4.63, 5.03], "longitudinal_sound_speed_km_per_s": 6.2, "transverse_sound_speed_km_per_s": 3.33, "mean_sound_speed_km_per_s": 3.72, "debye_temperature_K": 472, "minimum_lattice_thermal_conductivity_W_per_m_K": 1.3}, "ground_state": {"method": "r²SCAN", "program": "dft", "energy_above_hull_meV_per_atom": 1, "magnetic_order": "none"}, "run_times": {"this_property": ["r²SCAN relaxation in a fixed cell for the elastic constants, 11 runs (58 atoms, 36 k-points): from 65 s to 3.0 min (both of those: 8 steps) on 16 vCPUs, summing to 18 min.", "r²SCAN relaxation in a fixed cell for the elastic constants, 2 runs (58 atoms, 36 k-points): 5 s (5 steps) and 6 s (8 steps) on one H100 GPU.", "Together these used 4.8 vCPU-hours and 11 s of an H100."]}}